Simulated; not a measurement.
{"formula": "CaYbSbI", "space_group": "R3m", "property": "band gap", "method": {"name": "HSE06, without phonons or spin–orbit coupling, but for the values that name the coupling", "program": "dft", "known_error": "In our tests on two compounds of divalent ytterbium, HSE06's gap without spin–orbit coupling was 0.3 and 0.85 eV narrower than the measured one."}, "notes": ["The change that spin–orbit coupling makes to the gap is from HSE06 made self-consistent with it.", "HSE06 puts ytterbium's filled 4f levels too high, so a gap that starts from them is too narrow, and far too narrow with the coupling.", "Coordinates of k are in the reciprocal axes of the conventional cell.", "The remaining notes are on the crystal's structure and ground state.", "r²SCAN binds trivalent Yb too weakly, by about 0.6 eV for each Yb atom beyond its usual error, and divalent YbCl₂ by 0.4, in our tests against measurement."], "caution": "The crystal's structure or ground state is in some doubt; see the notes after the results.", "structure": {"cell": {"a": 4.553, "c": 22.079}, "sites": [["Ca", "3a", 0, 0, 0], ["Yb", "3a", 0, 0, 0.4751], ["Sb", "3a", 0, 0, 0.7384], ["I", "3a", 0, 0, 0.2357]], "relaxed_in": "r²SCAN+rVV10", "starting_structure": "a calculated one from the Open Quantum Materials Database"}, "values": {"band_gap_eV": 1.3, "gap_type": "indirect", "valence_top_at": "Γ", "conduction_bottom_at": "zone-boundary point k = (0, 0.5, 1)", "least_direct_gap_eV": 1.7, "least_direct_gap_at": "zone-boundary point k = (0, 0.5, 1)", "band_gap_with_spin_orbit_eV": 1.05, "least_direct_gap_with_spin_orbit_eV": 1.21}, "ground_state": {"method": "r²SCAN+rVV10", "program": "dft", "energy_above_hull_meV_per_atom": 52, "band_gap_eV": 0.0, "band_gap_with_spin_orbit_eV": 0.0, "magnetic_order": "none"}, "notes_on_the_results": {"notes": ["The structure was relaxed as a metal's, since r²SCAN+rVV10 leaves it no gap.", "The remaining notes are on the crystal's structure and ground state.", "r²SCAN puts ytterbium's filled 4f states too high, which often closes a gap. In that functional the crystal's electrons nearly fill whole bands, so the real one may well be a semiconductor.", "Spin–orbit coupling takes the ground state's density of states at the Fermi level from 0.30 to 5.90 per eV per atom. So large a change may come from a sharp peak, and is then unreliable."]}, "run_times": {"this_property": ["HSE06 single point with band energies (4 atoms, 108 k-points, bands at 2 k-points): 47 s on 16 vCPUs (Intel Xeon).", "r²SCAN+SOC single point with band energies (4 atoms, 242 k-points, with a search for the band edges over many further k-points): 17 s on 16 vCPUs (Intel Xeon).", "HSE06+SOC single point with band energies (4 atoms, 108 k-points, bands at 1 k-point): 3.6 min on 16 vCPUs (Intel Xeon).", "r²SCAN single point, 2 runs (4 atoms): 5 s (64 k-points) and 42 s (1,728 k-points) on 4 vCPUs (Intel Xeon).", "r²SCAN single point with band energies, 2 runs (4 atoms, 392 k-points): 15 s (bands at 8 k-points) and 36 s (bands at 180 k-points) on 4 vCPUs (Intel Xeon).", "r²SCAN single point with band energies (4 atoms, 392 k-points, bands at 663 k-points): 20 s on 16 vCPUs (Intel Xeon).", "Together these used 87 vCPU-minutes."]}}